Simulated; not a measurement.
{"step": "Al(CH3)ClI* → Al(CH3)I* + Cl*", "face": "Al₃Sc(111)", "about": "Part of a network of reactions for the thermal atomic layer deposition of Al3Sc on itself. The slab was cut from the crystal at rev-vdW-DF2's lattice (a = 4.094 Å), and is 7.3 Å thick, with its lowest 50% of atoms held and Al and Sc outermost. In rev-vdW-DF2 it had the lowest surface energy of 9 endings of 5 low-index faces that aren't polar, each in its smallest cell, at chemical potentials midway between those of the film's equilibria with its two neighbouring solids. In rev-vdW-DF2's tests of this slab with Cl, CO and an adatom, a finer k-mesh than the energies' moved an energy of adsorption by up to 0.03 eV (2.3%), a wider cell (where the site was the same) by 0.04 eV (2.8%), and more held layers by 0.11 eV (7.6%), where the percentages are of those energies' mean size.", "method": "Plane-wave PAW DFT in our DFT code. rev-vdW-DF2 made the structures and vibrations, from starts that learned potentials proposed, and r²SCAN+rVV10, optB88-vdW and RPBE are single points on those structures. optB88-vdW is close kin to rev-vdW-DF2, so their agreement shows little, and RPBE has no dispersion, so it binds large fragments too weakly. A star marks what is adsorbed. Each fragment is alone in its cell on a clean face, where a film that grows is crowded and rough. Energies are electronic, with no zero-point energy unless they say so. The slab is Al48Sc16, with its lowest 32 atoms held, in a cell of 1.16 nm² by 25 Å, with a dipole correction. Its k-mesh is 2×2 shifted for structures and 3×3 shifted for energies, which are extrapolated from a Gaussian smearing of 0.2 eV. Each energy had a search for lower electronic states. rev-vdW-DF2's also tested for a magnet, and the other methods have spin only where it found one. Wavenumbers are with the slab held still, so by the reduced mass the stretch of a bond to one of its atoms is too low, by up to about half where that atom is much the lighter. Reactants and products are each at their lowest found, and apart, from runs that aren't among those timed here. Free molecules and solids were relaxed in rev-vdW-DF2 too, in cells and meshes of their own, and each method has one cutoff for them and the slab. Atoms count as bonded within 1.22 times the sum of their covalent radii plus 0.1 Å, and hollows of different stacking aren't told apart.", "search": "The learned potential PET-MAD began 18 scans and 40 guesses with the bonds half made, and refined the lowest, which it also tried at 24 other places. Another learned potential climbed from 32 copies of the lowest tops. DFT tried 4 of the lowest paths, and a lower one may exist. Moves between sites and conformers are taken to be faster than the step. One calculator jumped between all these structures, which is the likely cause of any warning on its trajectory's energy.", "known_errors": ["Against 15 barriers of small molecules on Ru, Rh, Ir and NiAl, derived from measurements (three are those of functionals that match molecular beams, one of them RPBE), the mean absolute error was 0.41 eV (46% of the mean size) in rev-vdW-DF2, 0.50 (55%) in r²SCAN+rVV10, 0.35 (39%) in optB88-vdW and 0.16 (18%) in RPBE. On average rev-vdW-DF2 put the 7 from the gas 0.56 eV (77%) too low, the 5 splittings on the surface 0.29 eV (31%) too low and the 3 recombinations 0.28 eV (22%) too high. In rev-vdW-DF2, 29 differences between them of over 0.2 eV (0.87 on average) were 58% off, and 86% had the right sign. So rev-vdW-DF2 missed our pass mark (0.2 eV and 25%, with differences under 50% off and 85% right in sign). RPBE met it. Trends between faces are barely tested. No measured case had a halogen, a precursor or a large ligand, or was on Mo or a silicide.", "In all 26 whole reactions that were checked against tabulated enthalpies (of metal halides, carbonyls and RuO₄), all four methods put the way from the gaseous precursor to the film too far uphill, by a mean 1.6 to 1.9 eV a molecule (47% to 57% of the mean size). Their spread doesn't show this error, and how it's shared among the steps is unknown.", "A random 162 steps were searched again on PET-MAD alone, about three times as hard and from another seed. In rev-vdW-DF2 its top was over 0.1 eV lower (about 14% of a typical barrier) in 24, and that much higher in 11. Only 10 of the lower ones were converged saddles that lead to the products, and those were at most 0.5 eV lower.", "As a test of the program alone, VASP made r²SCAN+rVV10 single points on the same structures for 1099 steps of smaller fragments without spin. Its barriers differed from our DFT code's by a mean 0.004 eV (0.6% of their mean size), and by at most 0.03."], "outcome": "The top is a saddle that was converged on DFT's forces, with a negative curvature along its mode. DFT relaxations from its two sides gave the structures before and after it. Those could stop at 0.05 eV/Å, so either may be a shelf and no true minimum.", "top_above_the_reactants_eV": {"rev-vdW-DF2": 0.31, "r²SCAN+rVV10": 0.38, "optB88-vdW": 0.3, "RPBE": 0.33, "range": "0.08 eV, 24% of their mean size (0.08 eV without RPBE)"}, "top_above_the_free_molecule_eV": {"rev-vdW-DF2": -1.78, "r²SCAN+rVV10": -1.77, "optB88-vdW": -1.8, "RPBE": -0.75, "range": "1.05 eV, 69% of their mean size (0.03 eV without RPBE)", "signs": "agree"}, "reaction_energy_eV": {"rev-vdW-DF2": 0.01, "r²SCAN+rVV10": 0.0, "optB88-vdW": 0.02, "RPBE": -0.02, "range": "0.04 eV, of values near zero (0.02 eV without RPBE)", "signs": "too near zero to tell"}, "rates": {"about": "By transition-state theory, at kT/h over the highest in free energy of the top and the two sides, with no tunnelling, diffusion or count of equivalent paths. Where two fragments meet, a constant is per site, and is to be multiplied by both coverages. The adsorbate's atoms vibrate harmonically on a rigid slab, with imaginary modes and those under 50 cm⁻¹ raised to that, which understates the entropy of what is loosely bound.", "°C": [200, 300, 400], "forward": {"rev-vdW-DF2_zero_point_change_to_the_top_eV": -0.01, "rev-vdW-DF2_prefactor_over_the_top_at_300_°C_per_s": "2.7e+12", "log10_rate_constant_per_s": {"rev-vdW-DF2": [9.2, 9.8, 10.2], "r²SCAN+rVV10": [8.4, 9.1, 9.6], "optB88-vdW": [9.3, 9.9, 10.3], "RPBE": [9.0, 9.6, 10.1], "range": [0.9, 0.8, 0.7], "range_without_RPBE": [0.9, 0.8, 0.7]}}, "backward": {"rev-vdW-DF2_zero_point_change_to_the_top_eV": 0.0, "rev-vdW-DF2_prefactor_over_the_top_at_300_°C_per_s": "2.0e+12", "log10_rate_constant_per_s": {"rev-vdW-DF2": [9.1, 9.7, 10.1], "r²SCAN+rVV10": [8.2, 8.9, 9.4], "optB88-vdW": [9.3, 9.9, 10.2], "RPBE": [8.6, 9.3, 9.7], "range": [1.1, 1.0, 0.8], "range_without_RPBE": [1.1, 1.0, 0.8]}}, "from_the_gas": {"about": "Of an ideal gas that is trapped at every collision, and then either leaves or takes this step, on 15 sites a nm².", "collisions_per_site_and_s_at_10_Pa": [5600.0, 5100.0, 4700.0], "log10_chance_per_collision": {"rev-vdW-DF2": [0.0, 0.0, 0.0], "r²SCAN+rVV10": [0.0, 0.0, 0.0], "optB88-vdW": [0.0, 0.0, 0.0], "RPBE": [0.0, 0.0, -0.2], "range": [0.0, 0.0, 0.2], "range_without_RPBE": [0.0, 0.0, 0.0]}}}, "in_rev-vdW-DF2": {"apart": {"Al(CH3)ClI*": "Al to 2 Al and 1 Sc; Cl to 1 Sc; I to 1 Al and 1 Sc", "Al(CH3)I*": "Al to 2 Al and 1 Sc; I to 1 Sc", "Cl*": "Cl to 1 Al and 1 Sc"}, "along_the_path": {"before": {"eV_against_the_top_on_the_structures_mesh": -0.06, "parting_Al1–Cl6_Å": 2.44, "bonded": "Al to 2 Al and 1 Sc; Cl to 1 Sc; I to 1 Sc"}, "top": {"eV_against_the_top_on_the_structures_mesh": 0.0, "parting_Al1–Cl6_Å": 3.25, "bonded": "Al to 2 Al and 1 Sc; Cl to 1 Sc; I to 1 Sc"}, "after": {"eV_against_the_top_on_the_structures_mesh": -0.12, "parting_Al1–Cl6_Å": 4.37, "bonded": "Al to 2 Al and 1 Sc; Cl to 1 Sc; I to 1 Sc"}}, "at_the_top": {"bonds_to_the_slab_Å": {"Al1–Al(s)": [2.68, 2.83], "Al1–Sc(s)": [2.95], "Cl6–Sc(s)": [2.41], "I7–Sc(s)": [3.01]}, "own_bonds_Å": {"Al1–C2": 1.96, "C2–H3": 1.1, "C2–H4": 1.1, "C2–H5": 1.1, "Al1–I7": 2.68}, "bader_charge_e": -0.97, "bader_charges_e": {"Al1": 1.09, "C2": -0.71, "H3": 0.01, "H4": 0.02, "H5": 0.01, "Cl6": -0.7, "I7": -0.69}, "work_function_eV": {"clean": 4.43, "with_it": 4.63}, "d_band_centre_of_the_bonded_atoms_when_clean_eV": 1.95, "largest_move_of_a_slab_atom_Å": 0.21, "wavenumbers_cm-1": "37i 22 30 41 73 91 110 127 155 179 234 245 619 646 671 1163 1389 1394 2934 3015 3029", "structure_Å": "Al1 0.00 0.00 2.13; C2 -1.11 0.09 3.75; H3 -2.10 0.50 3.52; H4 -0.64 0.73 4.51; H5 -1.22 -0.92 4.16; Cl6 -0.85 3.14 2.21; I7 2.39 -0.96 2.90; Sc(s) 1.78 -0.88 -0.05; Al(s) -1.16 -0.98 -0.08; Al(s) 0.46 1.62 -0.15; Sc(s) -1.10 4.09 0.01"}}, "notes": ["No barrier was sought between the gas and its adsorbed state."], "run_times": ["a search for a fragment's poses with the learned potential PET-MAD (71 atoms): 559 s on 16 vCPUs (AMD EPYC).", "a search for a step's saddles with the learned potential PET-MAD (71 atoms): 1,274 s on 16 vCPUs (AMD EPYC).", "rev-vdW-DF2 search for a saddle and its ends in our DFT code, with the learned potential PET-MAD choosing the steps, 2 runs (71 atoms): 245 to 640 s each on 16 vCPUs (AMD EPYC).", "rev-vdW-DF2 relaxation of a slab in our DFT code (64 atoms): 17 s on 16 vCPUs (AMD EPYC).", "rev-vdW-DF2 single point on a slab in our DFT code, with a search for lower electronic states, 3 runs (64 to 71 atoms): 14 to 190 s each on 16 vCPUs (AMD EPYC).", "r²SCAN+rVV10 single point on a slab in our DFT code, with a search for lower electronic states, 2 runs (64 to 71 atoms): 59 to 138 s each on 16 vCPUs (AMD EPYC).", "optB88-vdW single point on a slab in our DFT code, with a search for lower electronic states, 2 runs (64 to 71 atoms): 23 to 41 s each on 16 vCPUs (AMD EPYC).", "RPBE single point on a slab in our DFT code, with a search for lower electronic states, 2 runs (64 to 71 atoms): 12 to 37 s each on 16 vCPUs (AMD EPYC).", "searches for saddles and their ends with a learned potential, and not DFT (71 atoms): 18 s on one shared H100.", "rev-vdW-DF2 force constants of an adsorbate by finite differences in our DFT code, 2 runs (71 atoms): 225 to 262 s each on 16 vCPUs (AMD EPYC)."]}